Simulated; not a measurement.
{"formula": "NiP2O7", "space_group": "C2", "property": "effective masses", "method": {"name": "r²SCAN+U without spin–orbit coupling or phonons, as the bare bands' conductivity masses, averaged over each edge's carriers at 300 K", "program": "The DFT code and BoltzTraP2 26.3.1"}, "notes": ["A carrier's mass is the harmonic mean over directions.", "The distance to the next band is the least at one k-point, among the states within 0.1 eV of the edge.", "The moments are held in their order, which a real crystal may have lost at 300 K. Another order, even of nearly the same energy, can halve or double a heavy mass.", "Values are capped at 50 mₑ. A heavier mass is only rough, and the interpolation's noise can make it far too light.", "These masses can depend strongly on the U, and with the same U two codes differed by a quarter in one of our tests. Real carriers in such a crystal may hop as small polarons, which are left out.", "The remaining notes are on the crystal's structure and ground state.", "In our tests on oxides of divalent Mn or Ni, the gap in r²SCAN with a U was mostly too narrow, by up to 1.8 eV.", "r²SCAN+U can choose the wrong magnetic order, or give one to a crystal that really has none."], "caution": "Some of these results are doubtful; see the notes after them.", "values": {"electron_mass_mₑ": 30, "electron_masses_by_direction_mₑ": {"at 8° from the normal to the bc plane": 15, "at 8° from c": 43, "along b": "over 50"}, "electron_density_of_states_mass_mₑ": 22, "effective_density_of_conduction_states_at_300_K_per_cm3": 2.6e+21, "distance_to_the_next_conduction_band_of_its_spin_eV": 0.03, "hole_mass_mₑ": 5.4, "hole_masses_by_direction_mₑ": {"at 17° from a": 2.9, "at 17° from the normal to the ab plane": 5.8, "along b": 26}, "hole_density_of_states_mass_mₑ": 6.6, "effective_density_of_valence_states_at_300_K_per_cm3": 4.2e+20, "distance_to_the_next_valence_band_of_its_spin_eV": 0.04}, "structure": {"cell": {"a": 6.636, "b": 7.929, "c": 4.544, "beta": 102.14}, "sites": [["Ni", "2a", 0, 0, 0], ["P", "4c", 0.201, 0.645, 0.4151], ["O", "2b", 0, 0.5654, 0.5], ["O", "4c", 0.1492, 0.8121, 0.2579], ["O", "4c", 0.1411, 0.1715, 0.2952], ["O", "4c", 0.2336, 0.015, 0.7917]], "relaxed_in": "r²SCAN+U (U = 2.4 eV on Ni)", "starting_structure": "a calculated one from the Alexandria database"}, "ground_state": {"method": "r²SCAN+U", "program": "dft", "energy_above_hull_meV_per_atom": 226, "magnetic_order": "antiferromagnetic"}, "notes_on_the_results": {"notes": ["Electrons: 14.9 mₑ at 8° from the normal to the bc plane, 42.7 at 8° from c and 110 along b, with a harmonic mean of 30.0. Their density-of-states mass, with all bands and valleys, is 22.3 mₑ. At the edge's own wavevector, the next band of its spin lies 0.20 eV higher. Among the states within 0.1 eV of the edge, that vertical distance falls to about 0.03 eV.", "The gap of these bands, 0.35 eV, is well under HSE06's, 1.35, but HSE06 can overstate the gaps of such compounds, so either may be the nearer.", "The real crystal may be a metal, without these band edges.", "The magnetic cell is twice as large as the crystal's primitive cell. That folds the bands, so the next band can be the same one, brought from another wavevector.", "The remaining notes are on the crystal's structure and ground state.", "Another structure of this formula, one from the Materials Project in space group P2_1, lies 33 meV per atom below the crystal.", "Against the structure on which the magnetic orders were first compared, the lowest one's relaxation strains the crystal by up to 1.8% and shifts atoms by up to 0.09 Å."], "on_the_method": {"known_error": "We have no test on magnets or on bands as narrow as its electrons' and holes', whose masses depend strongly on the functional and the U, and whose real carriers often hop as small polarons."}}, "run_times": {"this_property": ["r²SCAN+U single point with band energies, 6 runs (20 atoms, 180 k-points, spin-polarised): from 31 s (bands at 74 k-points) to 2.5 min (bands at 320 k-points) on 16 vCPUs (Intel Xeon), summing to 8.5 min.", "BoltzTraP2, band interpolation and Boltzmann transport (20 atoms, 12 bands, 374 irreducible k-points): 8 s on 4 vCPUs (AMD EPYC).", "Together these used 2.3 vCPU-hours."]}}